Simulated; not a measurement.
{"formula": "LaCu2Al5", "space_group": "Immm", "property": "relaxed structure and formation energy", "method": {"name": "r²SCAN", "program": "dft", "known_error": "On alloys and other crystals with few anions or none in our tests, it missed measured formation enthalpies by 0.05 eV per atom and volumes by 1.5% on average. Its competing phases and elements may have used one too. Put on one zero, their energies agreed within 0.13 meV per atom in nine of ten, but about one magnetic run in fifty ended in another state."}, "notes": ["A learned potential took the relaxation's first steps, and DFT finished it. No distortion of lower symmetry was looked for, except any that an order of spins or orbitals brings, so the crystal may be unstable against one.", "The hull is built from a list of measured and predicted phases of these elements, in the same method. Most of those were relaxed by a learned potential and then loosely by DFT, which in a few left the potential's cell as it was.", "In our tests the cohesive energies of 22 transition metals missed by 0.4 eV per atom on average, and a compound carries its elements' errors in proportion.", "The states at the Fermi level are averaged over about 0.1 eV.", "A label such as Al1 counts that element's sites, in the structure's order.", "The formation energy is relative to double hcp La, fcc Cu and fcc Al.", "Our list of phases has no other structure of this formula, so none was compared."], "values": {"formation_energy_eV_per_atom": -0.418, "energy_above_hull_meV_per_atom": 0, "cohesive_energy_eV_per_atom": 4.13, "band_gap_eV": 0.0, "states_at_fermi_level_per_eV_per_atom": 0.29, "unenhanced_sommerfeld_coefficient_mJ_per_K2_per_mol_of_atoms": 0.69, "density_g_per_cm3": 4.75, "volume_Å3_per_atom": 17.53, "magnetic_order": "none", "dimensions_of_bonding": 3, "is_polar": false, "nearest_neighbours_Å": {"Cu–Al": 2.37, "La–Cu": 3.2}, "neighbours": {"La": "4 Cu at 3.20 Å, 14 Al (8 at 3.36, 2 at 3.57 and 4 at 3.63 Å) and 2 La at 4.04 Å", "Cu": "7 Al (1 at 2.37, 2 at 2.45 and 4 at 2.58 Å) and 2 La at 3.20 Å", "Al1": "2 Cu at 2.37 Å (180° apart), 8 Al at 2.84 Å and 2 La at 3.57 Å", "Al2": "3 Cu (1 at 2.45 and 2 at 2.58 Å), 6 Al at 2.67 to 2.97 Å and 3 La (2 at 3.36 and 1 at 3.63 Å)"}, "lowest_mixture_of_other_formulas": [{"formula": "LaCuAl3", "space_group": "I4mm", "share_of_atoms": 0.625, "formation_energy_eV_per_atom": -0.513, "structure_is_from": "the Materials Project"}, {"formula": "CuAl2", "space_group": "Fm-3m", "share_of_atoms": 0.375, "formation_energy_eV_per_atom": -0.211, "structure_is_from": "the Materials Project"}], "energy_above_that_mixture_meV_per_atom": -18}, "structure": {"cell": {"a": 4.039, "b": 7.147, "c": 9.715}, "sites": [["La", "2a", 0, 0, 0], ["Cu", "4j", 0.5, 0, 0.2558], ["Al", "2d", 0.5, 0, 0.5], ["Al", "8l", 0, 0.1871, 0.3469]], "relaxed_in": "r²SCAN", "before_relaxation": {"source": "a calculated one, made by putting other elements into a structure from the Materials Project or the Crystallography Open Database and relaxing it with the learned potential PET-OMat", "space_group": "Immm", "cell": {"a": 4.066, "b": 7.138, "c": 9.789}, "sites": [["La", "2a", 0, 0, 0], ["Cu", "4j", 0.5, 0, 0.2574], ["Al", "2d", 0.5, 0, 0.5], ["Al", "8l", 0, 0.1889, 0.3482]]}}, "notes_on_the_results": {"notes": ["The relaxed crystal is itself among the listed phases, one from Alexandria.", "No lower state came from starting with parallel or opposed spins.", "Its electrons could fill whole bands, but these overlap the next by at least 1.72 eV."]}, "run_times": {"relaxation_and_ground_state": ["The learned potential PET-MAD, first guess at the structure, which DFT may not use (8 atoms): 9 s on 4 vCPUs (AMD EPYC).", "r²SCAN single point, 8 runs (8 atoms): from 8 s (288 k-points, light settings) to 18 s (288 k-points, spin-polarised, light settings) on 4 vCPUs (AMD EPYC), summing to 1.7 min.", "r²SCAN single point, 4 runs (16 atoms, spin-polarised, light settings): from 11 s (144 k-points) to 14 s (160 k-points) on 16 vCPUs (AMD EPYC), summing to 49 s.", "r²SCAN relaxation, 2 runs (8 atoms): 10 s (288 k-points, 5 steps) and 13 s (640 k-points, 4 steps) on 16 vCPUs (AMD EPYC).", "r²SCAN single point with band energies (8 atoms, 320 k-points, bands at 244 k-points): 10 s on 16 vCPUs (AMD EPYC).", "Together these used 29 vCPU-minutes."]}}